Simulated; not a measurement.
{"material": "amorphous SiO₂/largely crystalline HfO₂ with an oxide layer of Nb, at 3.6×10¹⁴ cations/cm²", "family": "thinner and thicker dipole layers between amorphous silica and largely crystalline hafnia", "design": {"dopant": "Nb", "codopant": null, "share": 50, "cations": 4}, "added_cations_1e14_per_cm2": {"Nb": 3.63}, "method": "Learned potentials made this structure. NEP89 quenched the two films, and PET-MAD relaxed them, and then, with every mass set to 25 u, melted the middle of the stack at 5000 K, held it at 3200 K for 4.5 ps, cooled it to 1400 K in 9 ps and then to 100 K, and relaxed it. r²SCAN at 500 eV (PAW, Γ point, dipole correction) then relaxed it for up to 12 steps, towards 0.12 eV/Å. Atoms tagged 0 stayed where the potentials put them, and those tagged 2 moved as one body. The undoped stacks' and crystalline oxides' values were calculated beforehand in the DFT code, with the same PAW files. A threshold shift is the vacuum step of a blank, which is the same stack with a layer of HfO₂, less this stack's. The blank's layer has as many cations as this one. What HSE06 adds to the blank is taken from a blank with eight. No cell was tested for whether bonds still join the silica to the hafnia.", "check_against_measurements": "At this dose the method failed its check. With La, Al and Y, mean shifts from the blank were 0.165 V off, where predicting no shift gives 0.166, though the three came out in the measured order. From the stack with no layer, which wasn't the check's zero, they were 0.05 V off. The measured values were interpolated or scaled from other doses, and the other elements and quantities are unchecked at this one. No measured shift was compared for Nb.", "limits": "There is no silicon channel, gate metal or fixed charge, and the layer was put at the interface by hand. The potentials have no explicit long-range electrostatics. PET-MAD's energies favour large dipoles more than r²SCAN's do, so it probably exaggerates differences between layers. The slab's free faces can set its gap. The melt's height is fixed by an assumed volume for each oxide, which the added thickness mostly repeats.", "note": "This is one small glass. Its step scatters from glass to glass by 0.6 to 1.2 V, depending on the layer, so only the mean of many is a prediction. A state's shares are as the DFT code divides it among the atoms, and another division would give other shares.", "zero_of_the_shifts": "The blank only adds HfO₂ to HfO₂, which should shift nothing, yet its vacuum step lies 0.21 ± 0.05 V from that of the stack with no layer, for an unknown cause. So the zero of these shifts is unsure by about that much, and those from the blank were mostly more negative than the measured ones.", "threshold_shift_of_all_cells_V": {"mean": -0.245, "standard_error": 0.067, "cells": 128, "mean_from_the_stack_with_no_layer": -0.032}, "r2SCAN": {"vacuum_step_hafnia_less_silica_eV": -0.719, "slab_gap_eV": 3.481, "highest_filled_state_shares": {"Si": 0.0, "O": 0.95, "Hf": 0.05, "Nb": 0.0}, "lowest_empty_state_shares": {"Si": 0.0, "O": 0.33, "Hf": 0.1, "Nb": 0.56}, "threshold_shift_V": -0.812, "largest_force_left_eV_per_angstrom": 0.086, "dopants": {"Nb": {"effective_coordination_number": 4.07, "oxygen_bond_angstrom": 1.87, "share_of_its_oxygens_on_Si": 0.28, "share_of_its_oxygens_on_Hf": 0.72}}, "Si_O_Si_bridges": 44, "oxygens_on_one_Si": 8, "O_O_bonds": 0}, "structure_from_the_learned_potentials": {"cell_angstrom": [10.5, 10.5, 28.0], "elements": "Si O O Si O O O O O O O O O O Si O O O O Si O Si O Si O O O Si O O Si O Si Si O O O O O Si O O Si Si Si Si Si O O O O O O Si Si O O O Si Si Si Si O O O O O O Si Si O O O O Hf O O Hf Hf O O Hf O O O O O Hf Hf O O Hf Hf O O Hf O O O O O Hf O O O Hf Hf Hf O O Hf O O O Hf O O O O O O O O Hf O Hf Hf Hf Hf O O O O O O O O Hf Hf Hf Hf O O O O O O Nb O O O Nb Nb O O Nb O O", "tags": "10011111001101001000000010101101100110010001010000011001001111001111100122122122222111111222112121112121222112121222112211221121211122121222111111111111111111", "positions_angstrom": [[5.399, 5.335, 9.804], [6.033, 1.217, 6.193], [3.886, 8.082, 8.509], [3.034, 6.913, 14.816], [0.901, 1.221, 11.957], [0.8, 6.482, 11.764], [9.846, 0.331, 9.949], [6.959, 5.058, 10.255], [4.447, 2.524, 7.92], [1.002, 2.716, 5.156], [4.142, 2.778, 12.027], [7.43, 2.875, 11.513], [8.086, 0.843, 7.879], [1.45, 7.834, 9.62], [3.244, 1.565, 8.449], [6.092, 9.52, 7.725], [1.8, 4.094, 11.259], [9.304, 9.105, 7.928], [6.905, 5.936, 5.922], [1.547, 9.244, 5.76], [5.449, 5.414, 8.172], [9.769, 4.477, 8.389], [0.288, 3.91, 7.289], [2.596, 6.413, 5.883], [7.333, 9.997, 14.368], [10.462, 9.365, 5.481], [7.704, 9.427, 10.051], [6.982, 0.121, 6.895], [4.143, 7.122, 13.599], [4.233, 4.233, 10.009], [2.14, 1.703, 5.771], [6.068, 4.844, 12.961], [4.503, 7.493, 12.063], [4.805, 9.402, 8.696], [7.857, 9.764, 5.827], [8.891, 3.489, 9.328], [3.048, 8.168, 11.635], [8.753, 5.523, 7.699], [1.642, 5.239, 5.285], [3.2, 3.314, 10.828], [5.622, 3.816, 6.021], [9.032, 7.354, 5.864], [8.516, 5.862, 6.135], [7.728, 0.538, 13.17], [4.952, 2.414, 6.369], [10.366, 0.081, 11.464], [9.152, 8.893, 6.293], [4.192, 6.049, 5.864], [2.104, 0.169, 5.219], [2.278, 7.878, 5.178], [9.487, 4.816, 5.274], [2.777, 2.046, 9.906], [0.525, 9.113, 11.673], [5.515, 5.344, 6.536], [2.284, 7.912, 8.26], [5.13, 9.724, 10.209], [2.138, 6.531, 7.438], [2.01, 1.713, 7.407], [8.709, 10.203, 8.972], [1.511, 7.917, 11.226], [0.504, 5.05, 10.976], [8.164, 4.036, 10.694], [3.814, 0.082, 8.287], [1.738, 9.137, 7.364], [0.275, 5.265, 9.411], [9.188, 0.214, 12.596], [4.829, 6.509, 10.786], [1.832, 10.322, 14.506], [6.437, 9.507, 11.096], [0.465, 4.179, 5.699], [3.65, 2.209, 5.422], [5.922, 8.342, 12.107], [7.361, 10.051, 22.777], [2.113, 3.04, 22.795], [7.055, 8.356, 18.699], [2.113, 10.044, 22.782], [4.556, 6.537, 22.844], [10.228, 10.409, 17.66], [5.985, 3.04, 21.303], [9.8, 3.044, 22.841], [7.36, 3.047, 22.771], [0.74, 10.045, 21.311], [9.802, 6.547, 22.834], [8.696, 7.08, 18.732], [7.13, 8.167, 16.639], [8.562, 9.913, 18.633], [3.546, 3.334, 18.885], [3.659, 3.568, 15.768], [5.167, 4.69, 18.635], [2.112, 6.547, 22.793], [4.556, 3.035, 22.838], [0.742, 3.046, 21.32], [1.904, 4.604, 18.705], [4.681, 9.977, 14.965], [10.125, 4.794, 21.025], [3.097, 10.066, 16.053], [2.149, 8.292, 20.831], [0.962, 10.357, 19.241], [3.937, 1.473, 16.531], [9.617, 9.592, 15.864], [7.397, 8.294, 20.826], [10.257, 6.183, 14.126], [10.124, 8.296, 21.019], [1.021, 6.506, 19.211], [2.152, 4.797, 20.838], [8.655, 8.295, 22.408], [3.405, 1.287, 22.416], [7.442, 1.268, 18.682], [0.78, 8.332, 17.579], [7.399, 4.802, 20.822], [2.449, 1.408, 18.691], [4.556, 10.037, 22.841], [6.768, 0.991, 16.917], [9.802, 10.045, 22.834], [8.652, 1.295, 22.405], [7.396, 1.295, 20.819], [10.202, 4.451, 14.989], [5.993, 6.603, 19.135], [10.124, 1.298, 21.021], [4.869, 1.288, 21.019], [1.331, 1.077, 16.99], [5.034, 2.757, 14.496], [4.874, 4.791, 21.028], [3.404, 8.287, 22.417], [9.573, 6.892, 15.946], [2.515, 7.973, 18.599], [8.652, 4.794, 22.408], [5.747, 1.043, 15.342], [5.986, 10.041, 21.308], [5.208, 4.319, 16.789], [1.012, 2.838, 19.213], [6.297, 3.017, 19.156], [2.149, 1.3, 20.831], [4.872, 8.288, 21.026], [3.388, 6.099, 18.453], [7.362, 6.546, 22.787], [1.918, 3.642, 16.861], [0.743, 6.545, 21.316], [5.991, 6.541, 21.313], [3.408, 4.788, 22.421], [0.017, 3.07, 16.47], [8.725, 7.454, 13.722], [6.124, 10.079, 19.202], [3.142, 7.96, 16.099], [10.366, 4.825, 17.714], [1.483, 7.057, 14.287], [10.177, 1.799, 14.894], [1.151, 1.406, 13.873], [3.241, 9.811, 18.146], [2.3, 2.704, 14.305], [9.504, 4.632, 11.581], [8.288, 8.527, 15.233], [5.898, 3.157, 12.773], [7.215, 1.89, 13.898], [3.221, 5.383, 15.217], [10.113, 6.708, 17.753], [6.65, 0.329, 11.983], [9.28, 1.818, 17.688]]}, "structure_after_r2SCAN": {"cell_angstrom": [10.5, 10.5, 28.0], "elements": "Si O O Si O O O O O O O O O O Si O O O O Si O Si O Si O O O Si O O Si O Si Si O O O O O Si O O Si Si Si Si Si O O O O O O Si Si O O O Si Si Si Si O O O O O O Si Si O O O O Hf O O Hf Hf O O Hf O O O O O Hf Hf O O Hf Hf O O Hf O O O O O Hf O O O Hf Hf Hf O O Hf O O O Hf O O O O O O O O Hf O Hf Hf Hf Hf O O O O O O O O Hf Hf Hf Hf O O O O O O Nb O O O Nb Nb O O Nb O O", "tags": "10011111001101001000000010101101100110010001010000011001001111001111100122122122222111111222112121112121222112121222112211221121211122121222111111111111111111", "positions_angstrom": [[5.434, 5.237, 9.792], [6.033, 1.217, 6.193], [3.886, 8.082, 8.509], [3.405, 6.644, 14.84], [1.084, 1.094, 12.029], [0.879, 6.396, 11.762], [9.987, 0.282, 9.918], [6.972, 4.91, 10.267], [4.447, 2.524, 7.92], [1.002, 2.716, 5.156], [4.208, 2.685, 12.042], [7.506, 2.692, 11.464], [8.086, 0.843, 7.879], [1.487, 7.797, 9.631], [3.244, 1.565, 8.449], [6.092, 9.52, 7.725], [1.834, 4.021, 11.287], [9.304, 9.105, 7.928], [6.905, 5.936, 5.922], [1.547, 9.244, 5.76], [5.449, 5.414, 8.172], [9.769, 4.477, 8.389], [0.288, 3.91, 7.289], [2.596, 6.413, 5.883], [7.766, 9.814, 14.47], [10.462, 9.365, 5.481], [7.749, 9.513, 10.068], [6.982, 0.121, 6.895], [4.37, 6.936, 13.541], [4.242, 4.173, 10.013], [2.14, 1.703, 5.771], [6.202, 4.547, 13.069], [4.603, 7.397, 12.019], [4.805, 9.402, 8.696], [7.857, 9.764, 5.827], [8.912, 3.436, 9.284], [3.121, 8.046, 11.663], [8.753, 5.523, 7.699], [1.642, 5.239, 5.285], [3.243, 3.247, 10.869], [5.622, 3.816, 6.021], [9.032, 7.354, 5.864], [8.516, 5.862, 6.135], [7.916, 0.374, 13.238], [4.952, 2.414, 6.369], [10.518, 0.023, 11.446], [9.152, 8.893, 6.293], [4.192, 6.049, 5.864], [2.104, 0.169, 5.219], [2.278, 7.878, 5.178], [9.487, 4.816, 5.274], [2.796, 2.006, 9.918], [0.631, 9.039, 11.69], [5.515, 5.344, 6.536], [2.284, 7.912, 8.26], [5.179, 9.769, 10.202], [2.138, 6.531, 7.438], [2.01, 1.713, 7.407], [8.767, 10.232, 8.976], [1.581, 7.822, 11.237], [0.533, 4.976, 10.987], [8.203, 3.905, 10.688], [3.814, 0.082, 8.287], [1.738, 9.137, 7.364], [0.279, 5.232, 9.428], [9.289, 0.131, 12.489], [4.904, 6.438, 10.74], [2.345, 10.126, 14.517], [6.478, 9.512, 11.103], [0.465, 4.179, 5.699], [3.65, 2.209, 5.422], [6.002, 8.264, 12.014], [7.989, 9.701, 22.924], [2.741, 2.69, 22.941], [7.602, 8.006, 18.847], [2.741, 9.695, 22.929], [5.184, 6.187, 22.99], [10.792, 10.044, 17.819], [6.613, 2.69, 21.45], [10.428, 2.694, 22.987], [7.988, 2.698, 22.917], [1.368, 9.696, 21.457], [10.43, 6.198, 22.981], [9.228, 6.724, 18.903], [7.611, 7.919, 16.79], [9.124, 9.566, 18.764], [4.116, 3.034, 19.018], [4.105, 3.348, 15.873], [5.74, 4.327, 18.755], [2.741, 6.198, 22.94], [5.184, 2.685, 22.985], [1.37, 2.697, 21.466], [2.458, 4.301, 18.864], [5.182, 9.742, 15.138], [10.754, 4.445, 21.172], [3.541, 9.789, 16.13], [2.777, 7.943, 20.978], [1.572, 9.972, 19.377], [4.411, 1.209, 16.734], [10.115, 9.288, 15.997], [8.025, 7.945, 20.972], [10.562, 5.847, 14.354], [10.752, 7.946, 21.166], [1.559, 6.182, 19.364], [2.78, 4.448, 20.984], [9.283, 7.946, 22.554], [4.033, 0.938, 22.563], [8.019, 0.925, 18.818], [1.274, 7.992, 17.726], [8.027, 4.453, 20.968], [3.054, 1.091, 18.799], [5.184, 9.688, 22.988], [7.302, 0.769, 17.052], [10.43, 9.696, 22.98], [9.28, 0.945, 22.551], [8.024, 0.946, 20.966], [10.56, 4.102, 15.192], [6.565, 6.244, 19.271], [10.752, 0.949, 21.167], [5.497, 0.939, 21.166], [1.866, 0.745, 17.122], [5.223, 2.364, 14.507], [5.502, 4.442, 21.175], [4.033, 7.937, 22.563], [9.979, 6.594, 16.133], [3.017, 7.687, 18.784], [9.28, 4.445, 22.555], [6.164, 0.848, 15.542], [6.615, 9.691, 21.455], [5.722, 3.942, 16.892], [1.618, 2.492, 19.343], [6.881, 2.688, 19.29], [2.777, 0.95, 20.978], [5.501, 7.939, 21.172], [3.914, 5.825, 18.568], [7.99, 6.197, 22.934], [2.441, 3.378, 17.008], [1.371, 6.196, 21.463], [6.619, 6.192, 21.46], [4.036, 4.439, 22.568], [0.55, 2.717, 16.626], [9.096, 7.201, 13.904], [6.7, 9.742, 19.346], [3.511, 7.723, 16.066], [10.904, 4.486, 17.881], [1.828, 6.612, 14.379], [10.604, 1.428, 15.053], [1.53, 1.173, 13.939], [3.784, 9.47, 18.216], [2.564, 2.532, 14.481], [9.542, 4.5, 11.564], [8.712, 8.334, 15.36], [6.019, 2.882, 12.798], [7.49, 1.745, 13.97], [3.784, 5.161, 15.283], [10.625, 6.358, 17.901], [6.692, 0.206, 12.168], [9.855, 1.475, 17.869]]}, "run_times": ["melt and quench of 2 cells with the learned potential PET-MAD, 64 runs (158 atoms): 1,985 to 5,702 s each on 4 vCPUs (AMD EPYC, Intel Xeon).", "r²SCAN relaxation, 128 runs (158 atoms): 85 to 743 s each on 16 vCPUs (AMD EPYC, Intel Xeon).", "HSE06 single point, 4 runs (158 atoms): 402 to 542 s each on 16 vCPUs (AMD EPYC)."]}